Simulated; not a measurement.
{"material": "I4/mmm NbGa₃(001) on Fm-3m Co(100)", "family": "joints between two conductors", "design": {"substrate": "Co Fm-3m", "film": "NbGa3", "fit": 1}, "method": "One abrupt interface between two stoichiometric slabs in vacuum, at 0 K, with the film strained to the substrate. Indices are on the axes of each space group's standard setting. Each crystal was relaxed beforehand in r²SCAN+rVV10 in VASP. The learned potential PET-MAD ranked its faces and endings, and with D3 chose the arrangement, and but for magnetic metals and some other magnets set the film's thinning and inner displacements and each slab's far face, which DFT holds as they are. r²SCAN+rVV10 in our DFT code (PAW, 480 eV, dipole correction) relaxed up to 6 Å on each side of the interface, and the same atoms of each slab alone, for up to three pairs of endings. The values are those of the pair with the highest work of separation less the cost of its two cuts, which is the potential's less what the bare slabs gain in DFT.", "check_against_measurements": {"summary": "The works were compared with published values for 30 pairs. The 6 pairs of solid elements, whose values rest on estimated surface energies, were 0.27 J/m² off (root mean square), but the 24 of a metal on a carbide, nitride or boride, mostly measured as liquid drops and then raised by 28% (the median by which the solid metals' calculated surface energies exceed their liquids' measured surface tensions), were 1.3 J/m² too high on average, and their differences hardly beat predicting none (1.15 against 1.26 J/m²). The work functions of 41 faces, nearly all of elements, were 0.31 eV off, and 0.11 eV too low on average. Works between other compounds, and the distance, are unchecked. About a fifth of the library was added after this comparison: most of its magnets, ordered alloys and semimetals, every crystal of over 24 atoms, and those with Pr, Nd or a noble gas.", "properties": {"work of separation": {"bar": "missed, with an error in a change of 1.18 J/m², against a bar of 0.45 and 1.44 for predicting no change", "least_change_taken_as_resolved": "1.45 J/m²"}, "contact potential": {"bar": "missed, with an error in a change of 0.41 eV, against a bar of 0.30 and 0.82 for predicting no change", "least_change_taken_as_resolved": "0.45 eV"}}}, "warnings": ["Nothing tests how far the two crystals would react in time, or whether this interface could be grown. Other faces, endings or oxygen contents can give very different values."], "substrate": {"formula": "Co", "space_group": "Fm-3m", "lattice_lengths_A": [3.502, 3.502, 3.502], "face": "(100)", "cells_in_the_ending": 1, "outer_planes_before_relaxing": "Co, Co at 1.8 Å", "bare_work_function_eV": 4.47}, "film": {"formula": "NbGa3", "space_group": "I4/mmm", "lattice_lengths_A": [3.779, 3.779, 8.69], "face": "(001)", "cells_in_the_ending": 1, "outer_planes_before_relaxing": "NbGa, Ga₂ at 2.2 Å", "on_the_relaxed_bare_face": "each element's outermost atom lies at a depth of 0.0 Å for Ga and 0.4 Å for Nb", "note": "The lattice lengths are the unstrained crystal's, and the bare levels the strained film's.", "bare_work_function_eV": 4.42}, "fit": "2 cells of NbGa₃(001) on 5 of Co(100), with [1-10] along [01-3], in 30.7 Å² and 59 atoms; the film is strained by +3.6% and +3.6% in the plane and −1.7% along its normal", "values": {"work_of_separation_J_per_m2": 3.61, "shortest_distance_across_A": 2.39, "contact_potential_eV": -0.05}, "standard_errors": {}, "definitions": {"work_of_separation_J_per_m2": "The energy to part the interface into two relaxed slabs, with the film still strained.", "shortest_distance_across_A": "The shortest distance between an atom of the substrate and one of the film.", "contact_potential_eV": "The film's work function less the substrate's, on the bare faces that join."}, "search": ["the learned potential PET-MAD, with D3's dispersion, relaxed 32 placings of 2 pairs of endings, and has a work of separation of 5.03 J/m² for this one", "NbGa₃ ends, before relaxing and in one cell of its face, in NbGa, Ga₂ at 2.2 Å", "the potential has no spin, and was given Ni in place of Co", "in the search, ferromagnetic Co kept its bulk's structure throughout"], "other_endings": ["in the same DFT with NbGa₃ ending in Ga₂, NbGa at 2.2 Å, which ranks 0.36 J/m² behind: contact potential +0.26 eV and work of separation 3.51 J/m², with a bare work function of 4.74 eV for NbGa₃ and Ga–Co nearest across (its joined cell's furthest atom, of Ga, moved 0.76 Å)"], "bonding": "shortest distance across 2.39 Å (Ga–Co, the film's atom first); contacts within 1.17 times their covalent radii and 0.7 Å of both atoms' shortest: Ga–Co 22.8 per nm² at 2.39–2.89 Å, Nb–Co 26.1 per nm² at 2.56–3.00 Å", "structure": {"cell_A": [[2.476, 4.953, 0.0], [-4.953, 2.476, 0.0], [0.0, 0.0, 38.4]], "symbols": "Co Co Co Co Co Co Co Co Co Co Co Co Co Co Co Co Co Co Co Co Co Co Co Co Co Co Co Co Co Co Co Co Co Co Co Ga Ga Nb Ga Ga Ga Nb Ga Ga Ga Nb Ga Ga Ga Nb Ga Ga Ga Nb Ga Ga Ga Nb Ga", "substrate_atoms": 35, "positions_from_the_learned_potential_A": [[-2.48, 2.48, 7.59], [-1.24, 3.71, 9.34], [-2.48, 2.48, 11.09], [-1.24, 3.71, 12.84], [-2.48, 2.48, 14.59], [-1.24, 3.71, 16.34], [-2.48, 2.48, 18.1], [-2.48, 4.95, 7.59], [-1.24, 6.19, 9.34], [-2.48, 4.95, 11.09], [-1.24, 6.19, 12.84], [-2.48, 4.95, 14.59], [-1.24, 6.19, 16.34], [-2.48, 4.95, 18.1], [0.0, 0.0, 7.59], [-3.71, 3.71, 9.34], [0.0, 0.0, 11.09], [-3.71, 3.71, 12.84], [0.0, 0.0, 14.59], [-3.71, 3.71, 16.34], [0.0, 0.0, 18.1], [0.0, 2.48, 7.59], [1.24, 3.71, 9.34], [0.0, 2.48, 11.09], [1.24, 3.71, 12.84], [0.0, 2.48, 14.59], [1.24, 3.71, 16.34], [0.0, 2.48, 18.1], [0.0, 4.95, 7.59], [-1.24, 1.24, 9.34], [0.0, 4.95, 11.09], [-1.24, 1.24, 12.84], [0.0, 4.95, 14.59], [-1.24, 1.24, 16.34], [0.0, 4.95, 18.1], [-2.49, 4.93, 30.8], [-3.73, 2.46, 30.81], [-1.87, 3.07, 28.61], [0.61, 1.84, 28.66], [-3.74, 2.45, 26.51], [-2.5, 4.92, 26.52], [0.59, 1.79, 24.38], [-1.85, 3.08, 24.35], [-2.49, 4.91, 22.27], [-3.77, 2.44, 22.27], [-1.42, 3.5, 20.04], [-4.18, 3.78, 19.92], [-1.25, 1.22, 30.8], [-0.02, 3.69, 30.81], [1.84, 4.31, 28.61], [-0.63, 5.55, 28.66], [-0.02, 3.69, 26.51], [-1.26, 1.21, 26.52], [-0.62, 5.59, 24.39], [1.82, 4.29, 24.37], [-1.25, 1.22, 22.12], [-0.0, 3.69, 22.36], [1.48, 3.93, 20.07], [-0.68, 6.13, 19.96]], "relaxed_positions_A": [[-2.48, 2.48, 7.59], [-1.24, 3.71, 9.34], [-2.48, 2.48, 11.09], [-1.24, 3.71, 12.84], [-2.48, 2.47, 14.58], [-1.24, 3.72, 16.32], [-2.5, 2.47, 18.0], [-2.48, 4.95, 7.59], [-1.24, 6.19, 9.34], [-2.48, 4.95, 11.09], [-1.24, 6.19, 12.84], [-2.48, 4.95, 14.57], [-1.25, 6.17, 16.31], [-2.47, 4.96, 18.1], [0.0, 0.0, 7.59], [-3.71, 3.71, 9.34], [0.0, 0.0, 11.09], [-3.71, 3.71, 12.84], [0.0, 0.0, 14.58], [-3.69, 3.73, 16.3], [0.02, 0.0, 18.0], [0.0, 2.48, 7.59], [1.24, 3.71, 9.34], [0.0, 2.48, 11.09], [1.24, 3.71, 12.84], [-0.0, 2.48, 14.58], [1.25, 3.71, 16.32], [-0.03, 2.51, 18.02], [0.0, 4.95, 7.59], [-1.24, 1.24, 9.34], [0.0, 4.95, 11.09], [-1.24, 1.24, 12.84], [0.0, 4.95, 14.58], [-1.24, 1.24, 16.33], [0.04, 4.92, 18.02], [-2.49, 4.94, 30.9], [-3.73, 2.46, 30.91], [-1.87, 3.07, 28.71], [0.61, 1.84, 28.75], [-3.73, 2.45, 26.61], [-2.49, 4.93, 26.61], [0.6, 1.81, 24.46], [-1.86, 3.08, 24.42], [-2.49, 4.92, 22.29], [-3.76, 2.44, 22.33], [-1.44, 3.43, 20.12], [-4.18, 3.8, 19.94], [-1.25, 1.22, 30.9], [-0.02, 3.7, 30.91], [1.85, 4.31, 28.71], [-0.63, 5.55, 28.75], [-0.02, 3.69, 26.61], [-1.25, 1.21, 26.61], [-0.63, 5.57, 24.46], [1.83, 4.3, 24.43], [-1.25, 1.23, 22.18], [-0.0, 3.7, 22.4], [1.48, 4.0, 20.15], [-0.73, 6.1, 19.96]], "largest_force_eV_per_A": 0.046}, "run_times": ["structure search with the learned potential PET-MAD and D3 (59 atoms): 105 s on 16 vCPUs (AMD EPYC).", "r²SCAN+rVV10 relaxation of a slab in our DFT code, 5 runs (24 to 59 atoms): 62 to 561 s each on 16 vCPUs (AMD EPYC).", "r²SCAN+rVV10 single point of a slab in our DFT code, 5 runs (24 to 59 atoms): 24 to 337 s each on 16 vCPUs (AMD EPYC, Intel Xeon)."]}